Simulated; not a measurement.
{"material": "amorphous AlNbO₄ on 4H-SiC", "family": "amorphous insulators on GaN and silicon carbide", "design": {"channel": "4H-SiC", "host": "Nb", "guest": "Al", "share": 0.5, "nitrogen": 0}, "what": "one periodic stack of amorphous AlNbO₄ and 4H-SiC(0001), with two interfaces", "formula": "Al17Nb17C120H24O80Si120", "method": "Quenched from the melt with the learned potential PET-MAD, and partly relaxed in r²SCAN with the channel's inner planes held. The barriers use this stack's line-up, HSE06 edges for the channel, and dielectric-dependent PBE0 edges for the vibrating glass. The channel is two mirrored halves, whose backs are capped with hydrogen and face each other across a gap.", "check_against_measurements": {"summary": "Barriers for holes were compared with 18 photoemission values from three groups, mostly of simple oxides on GaN. A change of insulator within one group's values was 0.63 eV off, against 1.03 eV for predicting no change, but among the metal oxides alone it was hardly better than predicting no change. Barriers for electrons failed the same check (1.6 eV off, no better than no change), and oxynitrides, the interface's own dipole and the other properties are unchecked.", "properties": {"barrier for holes": {"bar": "missed, with an error in a change of 0.63 eV, where 0.5 was allowed and predicting no change gives 1.03", "least_change_taken_as_resolved": "0.65 eV"}}, "failed": {"barrier for electrons": "an error in a change of 1.63 eV, against a bar of 0.50 and 1.60 for predicting no change"}}, "known_limit": "Against 12 measured cases on GaN and SiC, ten of this method's conduction edges were within about 0.8 eV, as often high as low. MgO's was about 3 eV too low, and that of an oxide of Al and Ti 1.5 eV too high. So a change in the barrier for electrons between insulators was no better than predicting none.", "caveats": ["By our own rule, a cell is partly crystallised if its cations' strongest Bragg peak is over half a perfect crystal's. Glassy ones have 0.15 to 0.4 of it, and some lie between.", "The hybrid's gaps of these glasses can miss those of real films by about 2 eV either way. Silica's is 9.9 eV against a measured 8.9 (Afanas'ev and Stesmans, 2000), and MgO's barriers on GaN are 2.3 eV for holes and 0.1 for electrons, against a measured 1.2 and 2.8 (Supardan and colleagues, 2019)."], "against_photoemission": "This very pair wasn't compared. In the check's Al₂O₃ on 4H-SiC, the insulator's conduction edge over the channel's valence edge is 0.82 eV below one group's measured value, and the barrier for holes is 0.71 eV above one group's measured value. In the check's Al₂Hf₂O₇ on 4H-SiC, the insulator's conduction edge over the channel's valence edge is 0.24 eV below one group's measured value, and the barrier for holes is 1.01 eV above one group's measured value. This design may miss by another amount.", "quench_ps": 13.8, "partly_crystallised": false, "strongest_bragg_peak_of_the_cations": 0.285, "barriers_ev": {"electrons": 0.085, "holes": 2.644}, "r2scan_gap_at_one_k_point_ev": 1.802, "largest_force_left_ev_angstrom": 0.132, "structure_from_learned_potential": {"lattice_angstrom": [[9.228, 5.328, 0.0], [-9.228, 5.328, 0.0], [0.0, 0.0, 46.107]], "sites_fractional": [["Si", 0.9914, 0.4991, 0.5968], ["Si", 0.1642, 0.8398, 0.596], ["Si", 0.9979, 0.0037, 0.5942], ["Si", 0.1674, 0.3391, 0.5929], ["Si", 0.3307, 0.6701, 0.5948], ["Si", 0.332, 0.1676, 0.595], ["Si", 0.5, 0.5109, 0.5968], ["Si", 0.6666, 0.8369, 0.594], ["Si", 0.4988, 0.0025, 0.5938], ["Si", 0.6642, 0.333, 0.5949], ["Si", 0.8334, 0.6692, 0.5941], ["Si", 0.8315, 0.1694, 0.5936], ["C", 0.1612, 0.6682, 0.5831], ["C", 0.331, 0.0018, 0.5804], ["C", 0.1666, 0.1698, 0.5809], ["C", 0.3328, 0.5048, 0.5808], ["C", 0.4984, 0.8347, 0.5806], ["C", 0.4985, 0.3385, 0.5828], ["C", 0.6674, 0.6705, 0.581], ["C", 0.8322, 0.003, 0.5807], ["C", 0.6663, 0.1692, 0.58], ["C", 0.8296, 0.5002, 0.5809], ["C", 0.9985, 0.8374, 0.5808], ["C", 0.999, 0.3375, 0.5808], ["Si", 0.1653, 0.6668, 0.5408], ["Si", 0.3326, 0.0001, 0.5399], ["Si", 0.1669, 0.1669, 0.5398], ["Si", 0.3336, 0.501, 0.5399], ["Si", 0.4996, 0.8334, 0.5398], ["Si", 0.4998, 0.3345, 0.5407], ["Si", 0.6666, 0.667, 0.5401], ["Si", 0.8329, 0.0002, 0.5397], ["Si", 0.6666, 0.1672, 0.5396], ["Si", 0.8326, 0.4996, 0.54], ["Si", 0.9999, 0.8342, 0.54], ["Si", 0.9997, 0.3347, 0.5399], ["C", 0.1667, 0.5, 0.5262], ["C", 0.3333, 0.8333, 0.5262], ["C", 0.1667, 1.0, 0.5262], ["C", 0.3333, 0.3333, 0.5262], ["C", 0.5, 0.6667, 0.5262], ["C", 0.5, 0.1667, 0.5262], ["C", 0.6667, 0.5, 0.5262], ["C", 0.8333, 0.8333, 0.5262], ["C", 0.6667, 1.0, 0.5262], ["C", 0.8333, 0.3333, 0.5262], ["C", 0.0, 0.6667, 0.5262], ["C", 0.0, 0.1667, 0.5262], ["Si", 0.1667, 0.5, 0.4851], ["Si", 0.3333, 0.8333, 0.4851], ["Si", 0.1667, 1.0, 0.4851], ["Si", 0.3333, 0.3333, 0.4851], ["Si", 0.5, 0.6667, 0.4851], ["Si", 0.5, 0.1667, 0.4851], ["Si", 0.6667, 0.5, 0.4851], ["Si", 0.8333, 0.8333, 0.4851], ["Si", 0.6667, 1.0, 0.4851], ["Si", 0.8333, 0.3333, 0.4851], ["Si", 0.0, 0.6667, 0.4851], ["Si", 0.0, 0.1667, 0.4851], ["C", 0.1667, 0.6667, 0.4715], ["C", 0.3333, 0.0, 0.4715], ["C", 0.1667, 0.1667, 0.4715], ["C", 0.3333, 0.5, 0.4715], ["C", 0.5, 0.8333, 0.4715], ["C", 0.5, 0.3333, 0.4715], ["C", 0.6667, 0.6667, 0.4715], ["C", 0.8333, 0.0, 0.4715], ["C", 0.6667, 0.1667, 0.4715], ["C", 0.8333, 0.5, 0.4715], ["C", 0.0, 0.8333, 0.4715], ["C", 0.0, 0.3333, 0.4715], ["Si", 0.1667, 0.6667, 0.4305], ["Si", 0.3333, 0.0, 0.4305], ["Si", 0.1667, 0.1667, 0.4305], ["Si", 0.3333, 0.5, 0.4305], ["Si", 0.5, 0.8333, 0.4305], ["Si", 0.5, 0.3333, 0.4305], ["Si", 0.6667, 0.6667, 0.4305], ["Si", 0.8333, 0.0, 0.4305], ["Si", 0.6667, 0.1667, 0.4305], ["Si", 0.8333, 0.5, 0.4305], ["Si", 0.0, 0.8333, 0.4305], ["Si", 0.0, 0.3333, 0.4305], ["C", 1.0, 0.5, 0.417], ["C", 0.1667, 0.8333, 0.417], ["C", 0.0, 0.0, 0.417], ["C", 0.1667, 0.3333, 0.417], ["C", 0.3333, 0.6667, 0.417], ["C", 0.3333, 0.1667, 0.417], ["C", 0.5, 0.5, 0.417], ["C", 0.6667, 0.8333, 0.417], ["C", 0.5, 1.0, 0.417], ["C", 0.6667, 0.3333, 0.417], ["C", 0.8333, 0.6667, 0.417], ["C", 0.8333, 0.1667, 0.417], ["Si", 1.0, 0.5, 0.3759], ["Si", 0.1667, 0.8333, 0.3759], ["Si", 0.0, 0.0, 0.3759], ["Si", 0.1667, 0.3333, 0.3759], ["Si", 0.3333, 0.6667, 0.3759], ["Si", 0.3333, 0.1667, 0.3759], ["Si", 0.5, 0.5, 0.3759], ["Si", 0.6667, 0.8333, 0.3759], ["Si", 0.5, 1.0, 0.3759], ["Si", 0.6667, 0.3333, 0.3759], ["Si", 0.8333, 0.6667, 0.3759], ["Si", 0.8333, 0.1667, 0.3759], ["C", 0.1667, 0.6667, 0.3623], ["C", 0.3333, 0.0, 0.3623], ["C", 0.1667, 0.1667, 0.3623], ["C", 0.3333, 0.5, 0.3623], ["C", 0.5, 0.8333, 0.3623], ["C", 0.5, 0.3333, 0.3623], ["C", 0.6667, 0.6667, 0.3623], ["C", 0.8333, 0.0, 0.3623], ["C", 0.6667, 0.1667, 0.3623], ["C", 0.8333, 0.5, 0.3623], ["C", 0.0, 0.8333, 0.3623], ["C", 0.0, 0.3333, 0.3623], ["H", 0.1667, 0.6667, 0.339], ["H", 0.3333, 0.0, 0.339], ["H", 0.1667, 0.1667, 0.339], ["H", 0.3333, 0.5, 0.339], ["H", 0.5, 0.8333, 0.339], ["H", 0.5, 0.3333, 0.339], ["H", 0.6667, 0.6667, 0.339], ["H", 0.8333, 0.0, 0.339], ["H", 0.6667, 0.1667, 0.339], ["H", 0.8333, 0.5, 0.339], ["H", 0.0, 0.8333, 0.339], ["H", 0.0, 0.3333, 0.339], ["Si", 0.0006, 0.5016, 0.9992], ["Si", 0.1662, 0.8377, 0.9995], ["Si", 0.002, 0.0015, 0.0013], ["Si", 0.1675, 0.3356, 0.9999], ["Si", 0.3333, 0.6686, 0.0013], ["Si", 0.3372, 0.1693, 0.9996], ["Si", 0.499, 0.4979, 0.0018], ["Si", 0.6636, 0.8286, 0.9999], ["Si", 0.4962, 0.0002, 0.9989], ["Si", 0.6675, 0.3338, 0.9991], ["Si", 0.8331, 0.6723, 0.9991], ["Si", 0.8324, 0.1616, 0.9987], ["C", 0.1665, 0.6697, 0.0133], ["C", 0.332, 0.0016, 0.0138], ["C", 0.1697, 0.1698, 0.0132], ["C", 0.3334, 0.5018, 0.0142], ["C", 0.4999, 0.8353, 0.0134], ["C", 0.5007, 0.3328, 0.0143], ["C", 0.666, 0.665, 0.0144], ["C", 0.832, 0.9973, 0.0134], ["C", 0.6673, 0.1658, 0.0123], ["C", 0.8342, 0.5035, 0.0122], ["C", 0.9998, 0.8335, 0.014], ["C", 0.9976, 0.3318, 0.013], ["Si", 0.1665, 0.6675, 0.0544], ["Si", 0.333, 0.0003, 0.0544], ["Si", 0.1676, 0.1674, 0.0544], ["Si", 0.3332, 0.5003, 0.0549], ["Si", 0.5001, 0.834, 0.0544], ["Si", 0.5001, 0.3328, 0.0548], ["Si", 0.667, 0.6664, 0.0548], ["Si", 0.8328, 0.9996, 0.0544], ["Si", 0.6669, 0.1665, 0.0538], ["Si", 0.8334, 0.5008, 0.0538], ["Si", 0.9999, 0.8329, 0.0547], ["Si", 0.999, 0.3327, 0.0541], ["C", 0.1667, 0.5, 0.0681], ["C", 0.3333, 0.8333, 0.0681], ["C", 0.1667, 1.0, 0.0681], ["C", 0.3333, 0.3333, 0.0681], ["C", 0.5, 0.6667, 0.0681], ["C", 0.5, 0.1667, 0.0681], ["C", 0.6667, 0.5, 0.0681], ["C", 0.8333, 0.8333, 0.0681], ["C", 0.6667, 1.0, 0.0681], ["C", 0.8333, 0.3333, 0.0681], ["C", 0.0, 0.6667, 0.0681], ["C", 0.0, 0.1667, 0.0681], ["Si", 0.1667, 0.5, 0.1092], ["Si", 0.3333, 0.8333, 0.1092], ["Si", 0.1667, 1.0, 0.1092], ["Si", 0.3333, 0.3333, 0.1092], ["Si", 0.5, 0.6667, 0.1092], ["Si", 0.5, 0.1667, 0.1092], ["Si", 0.6667, 0.5, 0.1092], ["Si", 0.8333, 0.8333, 0.1092], ["Si", 0.6667, 1.0, 0.1092], ["Si", 0.8333, 0.3333, 0.1092], ["Si", 0.0, 0.6667, 0.1092], ["Si", 0.0, 0.1667, 0.1092], ["C", 0.1667, 0.6667, 0.1229], ["C", 0.3333, 0.0, 0.1229], ["C", 0.1667, 0.1667, 0.1229], ["C", 0.3333, 0.5, 0.1229], ["C", 0.5, 0.8333, 0.1229], ["C", 0.5, 0.3333, 0.1229], ["C", 0.6667, 0.6667, 0.1229], ["C", 0.8333, 0.0, 0.1229], ["C", 0.6667, 0.1667, 0.1229], ["C", 0.8333, 0.5, 0.1229], ["C", 0.0, 0.8333, 0.1229], ["C", 0.0, 0.3333, 0.1229], ["Si", 0.1667, 0.6667, 0.1638], ["Si", 0.3333, 0.0, 0.1638], ["Si", 0.1667, 0.1667, 0.1638], ["Si", 0.3333, 0.5, 0.1638], ["Si", 0.5, 0.8333, 0.1638], ["Si", 0.5, 0.3333, 0.1638], ["Si", 0.6667, 0.6667, 0.1638], ["Si", 0.8333, 0.0, 0.1638], ["Si", 0.6667, 0.1667, 0.1638], ["Si", 0.8333, 0.5, 0.1638], ["Si", 0.0, 0.8333, 0.1638], ["Si", 0.0, 0.3333, 0.1638], ["C", 1.0, 0.5, 0.1774], ["C", 0.1667, 0.8333, 0.1774], ["C", 0.0, 0.0, 0.1774], ["C", 0.1667, 0.3333, 0.1774], ["C", 0.3333, 0.6667, 0.1774], ["C", 0.3333, 0.1667, 0.1774], ["C", 0.5, 0.5, 0.1774], ["C", 0.6667, 0.8333, 0.1774], ["C", 0.5, 1.0, 0.1774], ["C", 0.6667, 0.3333, 0.1774], ["C", 0.8333, 0.6667, 0.1774], ["C", 0.8333, 0.1667, 0.1774], ["Si", 1.0, 0.5, 0.2184], ["Si", 0.1667, 0.8333, 0.2184], ["Si", 0.0, 0.0, 0.2184], ["Si", 0.1667, 0.3333, 0.2184], ["Si", 0.3333, 0.6667, 0.2184], ["Si", 0.3333, 0.1667, 0.2184], ["Si", 0.5, 0.5, 0.2184], ["Si", 0.6667, 0.8333, 0.2184], ["Si", 0.5, 1.0, 0.2184], ["Si", 0.6667, 0.3333, 0.2184], ["Si", 0.8333, 0.6667, 0.2184], ["Si", 0.8333, 0.1667, 0.2184], ["C", 0.1667, 0.6667, 0.2321], ["C", 0.3333, 0.0, 0.2321], ["C", 0.1667, 0.1667, 0.2321], ["C", 0.3333, 0.5, 0.2321], ["C", 0.5, 0.8333, 0.2321], ["C", 0.5, 0.3333, 0.2321], ["C", 0.6667, 0.6667, 0.2321], ["C", 0.8333, 0.0, 0.2321], ["C", 0.6667, 0.1667, 0.2321], ["C", 0.8333, 0.5, 0.2321], ["C", 0.0, 0.8333, 0.2321], ["C", 0.0, 0.3333, 0.2321], ["H", 0.1667, 0.6667, 0.2553], ["H", 0.3333, 0.0, 0.2553], ["H", 0.1667, 0.1667, 0.2553], ["H", 0.3333, 0.5, 0.2553], ["H", 0.5, 0.8333, 0.2553], ["H", 0.5, 0.3333, 0.2553], ["H", 0.6667, 0.6667, 0.2553], ["H", 0.8333, 0.0, 0.2553], ["H", 0.6667, 0.1667, 0.2553], ["H", 0.8333, 0.5, 0.2553], ["H", 0.0, 0.8333, 0.2553], ["H", 0.0, 0.3333, 0.2553], ["O", 0.5069, 0.8619, 0.6788], ["O", 0.1817, 0.0008, 0.9189], ["Nb", 0.8832, 0.2715, 0.7686], ["O", 0.0908, 0.3921, 0.7731], ["Nb", 0.4084, 0.4193, 0.8489], ["O", 0.8247, 0.4431, 0.6807], ["O", 0.9723, 0.9985, 0.7257], ["Al", 0.033, 0.771, 0.7711], ["O", 0.659, 0.3097, 0.6307], ["O", 0.6831, 0.0798, 0.9075], ["Nb", 0.7595, 0.5395, 0.8887], ["O", 0.15, 0.1429, 0.6784], ["O", 0.2271, 0.8397, 0.7759], ["O", 0.6389, 0.1791, 0.678], ["Nb", 0.9911, 0.8661, 0.9357], ["O", 0.6398, 0.5331, 0.7885], ["O", 0.3359, 0.8825, 0.7216], ["O", 0.7151, 0.3072, 0.7662], ["O", 0.5353, 0.7061, 0.9169], ["Al", 0.7582, 0.4879, 0.773], ["Al", 0.9267, 0.8219, 0.7113], ["O", 0.2887, 0.2965, 0.8869], ["O", 0.4329, 0.1124, 0.7888], ["O", 0.8679, 0.93, 0.92], ["Nb", 0.9653, 0.5055, 0.8292], ["O", 0.1549, 0.6385, 0.8232], ["Al", 0.1434, 0.1445, 0.7176], ["O", 0.631, 0.5086, 0.9231], ["O", 0.3613, 0.0431, 0.6749], ["Nb", 0.5036, 0.7211, 0.6542], ["O", 0.9894, 0.3053, 0.9204], ["O", 0.3408, 0.6779, 0.6307], ["O", 0.5812, 0.1643, 0.8568], ["O", 0.8732, 0.3276, 0.8094], ["Nb", 0.251, 0.4893, 0.7477], ["O", 0.5893, 0.5064, 0.869], ["Al", 0.2914, 0.1343, 0.8929], ["O", 0.4032, 0.9029, 0.8237], ["O", 0.8437, 0.18, 0.6293], ["Nb", 0.4239, 0.0823, 0.8324], ["O", 0.5007, 0.5471, 0.6309], ["O", 0.8608, 0.571, 0.8512], ["O", 0.6483, 0.8026, 0.9653], ["Nb", 0.8506, 0.1024, 0.9226], ["O", 0.0102, 0.9986, 0.9663], ["Al", 0.2958, 0.7556, 0.8005], ["O", 0.3347, 0.1554, 0.6309], ["Nb", 0.3649, 0.0301, 0.7526], ["O", 0.8479, 0.0884, 0.7672], ["Nb", 0.1007, 0.3384, 0.8801], ["O", 0.9698, 0.884, 0.7797], ["Al", 0.8507, 0.918, 0.7602], ["O", 0.9325, 0.594, 0.7884], ["O", 0.4626, 0.1858, 0.9136], ["O", 0.1953, 0.5927, 0.7267], ["Nb", 0.9398, 0.6443, 0.6629], ["O", 0.7596, 0.5116, 0.7352], ["O", 0.9698, 0.1458, 0.882], ["Al", 0.4777, 0.9984, 0.6948], ["O", 0.9124, 0.7089, 0.908], ["O", 0.8309, 0.1363, 0.9628], ["Nb", 0.707, 0.3231, 0.7165], ["O", 0.6633, 0.8399, 0.6299], ["O", 0.8724, 0.3096, 0.7275], ["O", 0.4122, 0.2785, 0.8286], ["O", 0.1654, 0.8576, 0.9634], ["O", 0.1992, 0.3242, 0.7262], ["Al", 0.8157, 0.3064, 0.6543], ["Al", 0.4988, 0.1537, 0.6483], ["O", 0.2847, 0.0426, 0.8607], ["O", 0.6842, 0.8273, 0.7842], ["O", 0.4678, 0.5461, 0.747], ["O", 0.0023, 0.0235, 0.6298], ["O", 0.3599, 0.1766, 0.9635], ["O", 0.2173, 0.5357, 0.9124], ["O", 0.4779, 0.5906, 0.8258], ["Al", 0.3339, 0.9983, 0.9427], ["O", 0.3259, 0.6634, 0.9651], ["Al", 0.6291, 0.6522, 0.9443], ["O", 0.1522, 0.8516, 0.6309], ["Al", 0.1913, 0.9952, 0.6573], ["O", 0.7972, 0.6655, 0.6883], ["O", 0.0369, 0.8627, 0.6786], ["Al", 0.5223, 0.3408, 0.9447], ["O", 0.6575, 0.3326, 0.9643], ["O", 0.0143, 0.5058, 0.9642], ["O", 0.2172, 0.3999, 0.8461], ["O", 0.9584, 0.4826, 0.6323], ["Al", 0.6152, 0.1895, 0.8942], ["Al", 0.1065, 0.4403, 0.9444], ["O", 0.7572, 0.7606, 0.7343], ["O", 0.5018, 0.014, 0.6283], ["Nb", 0.6183, 0.5724, 0.7137], ["Nb", 0.0357, 0.1942, 0.6538], ["O", 0.4715, 0.9912, 0.9642], ["O", 0.9946, 0.4162, 0.8639], ["O", 0.0338, 0.7581, 0.7321], ["O", 0.3581, 0.6543, 0.7804], ["O", 0.5517, 0.3785, 0.7048], ["O", 0.5111, 0.6139, 0.6872], ["O", 0.1635, 0.3397, 0.6291], ["O", 0.1095, 0.6678, 0.6787], ["O", 0.832, 0.7014, 0.9632], ["Nb", 0.5472, 0.6423, 0.787], ["Nb", 0.3752, 0.7177, 0.9262], ["O", 0.3551, 0.8728, 0.9161], ["O", 0.8447, 0.6663, 0.6292], ["O", 0.5026, 0.4906, 0.9659], ["O", 0.1718, 0.3489, 0.965], ["O", 0.5417, 0.1207, 0.7282], ["Al", 0.1659, 0.731, 0.7137], ["O", 0.9497, 0.2685, 0.6756], ["O", 0.2636, 0.1084, 0.7382], ["O", 0.7522, 0.3705, 0.898]]}, "structure_after_r2scan": {"lattice_angstrom": [[9.228, 5.328, 0.0], [-9.228, 5.328, 0.0], [0.0, 0.0, 46.107]], "sites_fractional": [["Si", 0.9938, 0.4974, 0.596], ["Si", 0.1656, 0.8376, 0.5956], ["Si", 0.9984, 0.0015, 0.5937], ["Si", 0.1685, 0.3365, 0.5928], ["Si", 0.3328, 0.6687, 0.5947], ["Si", 0.3334, 0.1651, 0.5949], ["Si", 0.5012, 0.5079, 0.5963], ["Si", 0.6676, 0.8351, 0.5935], ["Si", 0.5006, 0.0011, 0.5936], ["Si", 0.6661, 0.3314, 0.5947], ["Si", 0.8353, 0.6675, 0.5941], ["Si", 0.8332, 0.1675, 0.5932], ["C", 0.1633, 0.6669, 0.583], ["C", 0.3323, 0.9999, 0.5804], ["C", 0.1678, 0.1679, 0.581], ["C", 0.3337, 0.5027, 0.5809], ["C", 0.4996, 0.8334, 0.5806], ["C", 0.4997, 0.3364, 0.5829], ["C", 0.669, 0.6687, 0.581], ["C", 0.8328, 0.0011, 0.5804], ["C", 0.6677, 0.1678, 0.5798], ["C", 0.8311, 0.4988, 0.5809], ["C", 0.9998, 0.8357, 0.5808], ["C", 0.0007, 0.3358, 0.5807], ["Si", 0.1658, 0.6665, 0.5407], ["Si", 0.3327, 0.9996, 0.5399], ["Si", 0.1672, 0.1665, 0.5398], ["Si", 0.3337, 0.5006, 0.5399], ["Si", 0.4997, 0.8332, 0.5398], ["Si", 0.5, 0.3341, 0.5407], ["Si", 0.667, 0.6666, 0.54], ["Si", 0.8329, 0.9998, 0.5395], ["Si", 0.667, 0.167, 0.5395], ["Si", 0.8327, 0.4993, 0.54], ["Si", 0.0, 0.8339, 0.5399], ["Si", 0.0, 0.3344, 0.5398], ["C", 0.1667, 0.5, 0.5262], ["C", 0.3333, 0.8333, 0.5262], ["C", 0.1667, 1.0, 0.5262], ["C", 0.3333, 0.3333, 0.5262], ["C", 0.5, 0.6667, 0.5262], ["C", 0.5, 0.1667, 0.5262], ["C", 0.6667, 0.5, 0.5262], ["C", 0.8333, 0.8333, 0.5262], ["C", 0.6667, 1.0, 0.5262], ["C", 0.8333, 0.3333, 0.5262], ["C", 0.0, 0.6667, 0.5262], ["C", 0.0, 0.1667, 0.5262], ["Si", 0.1667, 0.5, 0.4851], ["Si", 0.3333, 0.8333, 0.4851], ["Si", 0.1667, 1.0, 0.4851], ["Si", 0.3333, 0.3333, 0.4851], ["Si", 0.5, 0.6667, 0.4851], ["Si", 0.5, 0.1667, 0.4851], ["Si", 0.6667, 0.5, 0.4851], ["Si", 0.8333, 0.8333, 0.4851], ["Si", 0.6667, 1.0, 0.4851], ["Si", 0.8333, 0.3333, 0.4851], ["Si", 0.0, 0.6667, 0.4851], ["Si", 0.0, 0.1667, 0.4851], ["C", 0.1667, 0.6667, 0.4715], ["C", 0.3333, 0.0, 0.4715], ["C", 0.1667, 0.1667, 0.4715], ["C", 0.3333, 0.5, 0.4715], ["C", 0.5, 0.8333, 0.4715], ["C", 0.5, 0.3333, 0.4715], ["C", 0.6667, 0.6667, 0.4715], ["C", 0.8333, 0.0, 0.4715], ["C", 0.6667, 0.1667, 0.4715], ["C", 0.8333, 0.5, 0.4715], ["C", 0.0, 0.8333, 0.4715], ["C", 0.0, 0.3333, 0.4715], ["Si", 0.1667, 0.6667, 0.4305], ["Si", 0.3333, 0.0, 0.4305], ["Si", 0.1667, 0.1667, 0.4305], ["Si", 0.3333, 0.5, 0.4305], ["Si", 0.5, 0.8333, 0.4305], ["Si", 0.5, 0.3333, 0.4305], ["Si", 0.6667, 0.6667, 0.4305], ["Si", 0.8333, 0.0, 0.4305], ["Si", 0.6667, 0.1667, 0.4305], ["Si", 0.8333, 0.5, 0.4305], ["Si", 0.0, 0.8333, 0.4305], ["Si", 0.0, 0.3333, 0.4305], ["C", 1.0, 0.5, 0.417], ["C", 0.1667, 0.8333, 0.417], ["C", 0.0, 0.0, 0.417], ["C", 0.1667, 0.3333, 0.417], ["C", 0.3333, 0.6667, 0.417], ["C", 0.3333, 0.1667, 0.417], ["C", 0.5, 0.5, 0.417], ["C", 0.6667, 0.8333, 0.417], ["C", 0.5, 1.0, 0.417], ["C", 0.6667, 0.3333, 0.417], ["C", 0.8333, 0.6667, 0.417], ["C", 0.8333, 0.1667, 0.417], ["Si", 1.0, 0.5, 0.3759], ["Si", 0.1667, 0.8333, 0.3759], ["Si", 0.0, 0.0, 0.3759], ["Si", 0.1667, 0.3333, 0.3759], ["Si", 0.3333, 0.6667, 0.3759], ["Si", 0.3333, 0.1667, 0.3759], ["Si", 0.5, 0.5, 0.3759], ["Si", 0.6667, 0.8333, 0.3759], ["Si", 0.5, 1.0, 0.3759], ["Si", 0.6667, 0.3333, 0.3759], ["Si", 0.8333, 0.6667, 0.3759], ["Si", 0.8333, 0.1667, 0.3759], ["C", 0.1667, 0.6667, 0.3623], ["C", 0.3333, 0.0, 0.3623], ["C", 0.1667, 0.1667, 0.3623], ["C", 0.3333, 0.5, 0.3623], ["C", 0.5, 0.8333, 0.3623], ["C", 0.5, 0.3333, 0.3623], ["C", 0.6667, 0.6667, 0.3623], ["C", 0.8333, 0.0, 0.3623], ["C", 0.6667, 0.1667, 0.3623], ["C", 0.8333, 0.5, 0.3623], ["C", 0.0, 0.8333, 0.3623], ["C", 0.0, 0.3333, 0.3623], ["H", 0.1667, 0.6667, 0.339], ["H", 0.3333, 0.0, 0.339], ["H", 0.1667, 0.1667, 0.339], ["H", 0.3333, 0.5, 0.339], ["H", 0.5, 0.8333, 0.339], ["H", 0.5, 0.3333, 0.339], ["H", 0.6667, 0.6667, 0.339], ["H", 0.8333, 0.0, 0.339], ["H", 0.6667, 0.1667, 0.339], ["H", 0.8333, 0.5, 0.339], ["H", 0.0, 0.8333, 0.339], ["H", 0.0, 0.3333, 0.339], ["Si", 0.0003, 0.5012, 0.9996], ["Si", 0.1674, 0.8351, 0.9994], ["Si", 0.003, 0.9999, 0.0013], ["Si", 0.1671, 0.333, 0.9999], ["Si", 0.33, 0.6633, 0.0023], ["Si", 0.3387, 0.1666, 0.9993], ["Si", 0.4988, 0.4945, 0.0013], ["Si", 0.6578, 0.8247, 1.0], ["Si", 0.4969, 0.9945, 0.9995], ["Si", 0.6688, 0.3313, 0.9992], ["Si", 0.8322, 0.6715, 0.9989], ["Si", 0.8356, 0.1622, 0.9988], ["C", 0.1659, 0.6682, 0.014], ["C", 0.3337, 0.9995, 0.0135], ["C", 0.1706, 0.1678, 0.013], ["C", 0.3339, 0.4983, 0.0142], ["C", 0.4975, 0.831, 0.0141], ["C", 0.5014, 0.3307, 0.0141], ["C", 0.6647, 0.6636, 0.0139], ["C", 0.8305, 0.9939, 0.0126], ["C", 0.6676, 0.1627, 0.012], ["C", 0.8333, 0.5024, 0.0121], ["C", 0.0004, 0.8317, 0.0136], ["C", 0.9984, 0.3312, 0.0133], ["Si", 0.1663, 0.6674, 0.0547], ["Si", 0.3333, 1.0, 0.0544], ["Si", 0.168, 0.1673, 0.0544], ["Si", 0.3334, 0.4994, 0.0549], ["Si", 0.4997, 0.8332, 0.0549], ["Si", 0.5, 0.3325, 0.0547], ["Si", 0.6665, 0.666, 0.0547], ["Si", 0.8323, 0.9987, 0.0542], ["Si", 0.667, 0.1659, 0.0539], ["Si", 0.8332, 0.5008, 0.0539], ["Si", 1.0, 0.8323, 0.0546], ["Si", 0.9992, 0.3327, 0.0542], ["C", 0.1667, 0.5, 0.0681], ["C", 0.3333, 0.8333, 0.0681], ["C", 0.1667, 1.0, 0.0681], ["C", 0.3333, 0.3333, 0.0681], ["C", 0.5, 0.6667, 0.0681], ["C", 0.5, 0.1667, 0.0681], ["C", 0.6667, 0.5, 0.0681], ["C", 0.8333, 0.8333, 0.0681], ["C", 0.6667, 1.0, 0.0681], ["C", 0.8333, 0.3333, 0.0681], ["C", 0.0, 0.6667, 0.0681], ["C", 0.0, 0.1667, 0.0681], ["Si", 0.1667, 0.5, 0.1092], ["Si", 0.3333, 0.8333, 0.1092], ["Si", 0.1667, 1.0, 0.1092], ["Si", 0.3333, 0.3333, 0.1092], ["Si", 0.5, 0.6667, 0.1092], ["Si", 0.5, 0.1667, 0.1092], ["Si", 0.6667, 0.5, 0.1092], ["Si", 0.8333, 0.8333, 0.1092], ["Si", 0.6667, 1.0, 0.1092], ["Si", 0.8333, 0.3333, 0.1092], ["Si", 0.0, 0.6667, 0.1092], ["Si", 0.0, 0.1667, 0.1092], ["C", 0.1667, 0.6667, 0.1229], ["C", 0.3333, 0.0, 0.1229], ["C", 0.1667, 0.1667, 0.1229], ["C", 0.3333, 0.5, 0.1229], ["C", 0.5, 0.8333, 0.1229], ["C", 0.5, 0.3333, 0.1229], ["C", 0.6667, 0.6667, 0.1229], ["C", 0.8333, 0.0, 0.1229], ["C", 0.6667, 0.1667, 0.1229], ["C", 0.8333, 0.5, 0.1229], ["C", 0.0, 0.8333, 0.1229], ["C", 0.0, 0.3333, 0.1229], ["Si", 0.1667, 0.6667, 0.1638], ["Si", 0.3333, 0.0, 0.1638], ["Si", 0.1667, 0.1667, 0.1638], ["Si", 0.3333, 0.5, 0.1638], ["Si", 0.5, 0.8333, 0.1638], ["Si", 0.5, 0.3333, 0.1638], ["Si", 0.6667, 0.6667, 0.1638], ["Si", 0.8333, 0.0, 0.1638], ["Si", 0.6667, 0.1667, 0.1638], ["Si", 0.8333, 0.5, 0.1638], ["Si", 0.0, 0.8333, 0.1638], ["Si", 0.0, 0.3333, 0.1638], ["C", 1.0, 0.5, 0.1774], ["C", 0.1667, 0.8333, 0.1774], ["C", 0.0, 0.0, 0.1774], ["C", 0.1667, 0.3333, 0.1774], ["C", 0.3333, 0.6667, 0.1774], ["C", 0.3333, 0.1667, 0.1774], ["C", 0.5, 0.5, 0.1774], ["C", 0.6667, 0.8333, 0.1774], ["C", 0.5, 1.0, 0.1774], ["C", 0.6667, 0.3333, 0.1774], ["C", 0.8333, 0.6667, 0.1774], ["C", 0.8333, 0.1667, 0.1774], ["Si", 1.0, 0.5, 0.2184], ["Si", 0.1667, 0.8333, 0.2184], ["Si", 0.0, 0.0, 0.2184], ["Si", 0.1667, 0.3333, 0.2184], ["Si", 0.3333, 0.6667, 0.2184], ["Si", 0.3333, 0.1667, 0.2184], ["Si", 0.5, 0.5, 0.2184], ["Si", 0.6667, 0.8333, 0.2184], ["Si", 0.5, 1.0, 0.2184], ["Si", 0.6667, 0.3333, 0.2184], ["Si", 0.8333, 0.6667, 0.2184], ["Si", 0.8333, 0.1667, 0.2184], ["C", 0.1667, 0.6667, 0.2321], ["C", 0.3333, 0.0, 0.2321], ["C", 0.1667, 0.1667, 0.2321], ["C", 0.3333, 0.5, 0.2321], ["C", 0.5, 0.8333, 0.2321], ["C", 0.5, 0.3333, 0.2321], ["C", 0.6667, 0.6667, 0.2321], ["C", 0.8333, 0.0, 0.2321], ["C", 0.6667, 0.1667, 0.2321], ["C", 0.8333, 0.5, 0.2321], ["C", 0.0, 0.8333, 0.2321], ["C", 0.0, 0.3333, 0.2321], ["H", 0.1667, 0.6667, 0.2553], ["H", 0.3333, 0.0, 0.2553], ["H", 0.1667, 0.1667, 0.2553], ["H", 0.3333, 0.5, 0.2553], ["H", 0.5, 0.8333, 0.2553], ["H", 0.5, 0.3333, 0.2553], ["H", 0.6667, 0.6667, 0.2553], ["H", 0.8333, 0.0, 0.2553], ["H", 0.6667, 0.1667, 0.2553], ["H", 0.8333, 0.5, 0.2553], ["H", 0.0, 0.8333, 0.2553], ["H", 0.0, 0.3333, 0.2553], ["O", 0.515, 0.8554, 0.6784], ["O", 0.1979, 0.0016, 0.9178], ["Nb", 0.9038, 0.2672, 0.7696], ["O", 0.1116, 0.3961, 0.7728], ["Nb", 0.4493, 0.4371, 0.851], ["O", 0.8374, 0.4354, 0.6806], ["O", 0.9867, 0.9888, 0.7257], ["Al", 0.0503, 0.7592, 0.771], ["O", 0.6632, 0.3082, 0.6307], ["O", 0.7225, 0.0946, 0.9065], ["Nb", 0.7866, 0.5431, 0.8896], ["O", 0.1582, 0.1364, 0.6776], ["O", 0.245, 0.8314, 0.7749], ["O", 0.6482, 0.1738, 0.6773], ["Nb", 0.0051, 0.876, 0.9352], ["O", 0.6622, 0.5299, 0.7873], ["O", 0.3476, 0.8772, 0.7208], ["O", 0.7336, 0.2939, 0.7697], ["O", 0.5607, 0.7097, 0.9155], ["Al", 0.7761, 0.4753, 0.7734], ["Al", 0.94, 0.8107, 0.7119], ["O", 0.3353, 0.3108, 0.8873], ["O", 0.4381, 0.1114, 0.7884], ["O", 0.8944, 0.9461, 0.9191], ["Nb", 0.9929, 0.4996, 0.8304], ["O", 0.1791, 0.6348, 0.8224], ["Al", 0.1554, 0.1367, 0.7168], ["O", 0.6431, 0.5012, 0.9225], ["O", 0.3707, 0.0403, 0.675], ["Nb", 0.5082, 0.7131, 0.6534], ["O", 0.0079, 0.3443, 0.9219], ["O", 0.3455, 0.6755, 0.6306], ["O", 0.5958, 0.1573, 0.8568], ["O", 0.9021, 0.3217, 0.8114], ["Nb", 0.2702, 0.4851, 0.747], ["O", 0.6335, 0.5392, 0.868], ["Al", 0.3109, 0.1358, 0.892], ["O", 0.4214, 0.9047, 0.8223], ["O", 0.8474, 0.177, 0.6288], ["Nb", 0.4391, 0.0822, 0.8321], ["O", 0.5029, 0.542, 0.6307], ["O", 0.8883, 0.5656, 0.8525], ["O", 0.6193, 0.7878, 0.9647], ["Nb", 0.8948, 0.139, 0.9233], ["O", 0.0204, 0.0014, 0.9663], ["Al", 0.3188, 0.7529, 0.7997], ["O", 0.3378, 0.1506, 0.6309], ["Nb", 0.379, 0.0245, 0.7522], ["O", 0.8753, 0.0867, 0.7673], ["Nb", 0.1606, 0.3853, 0.8868], ["O", 0.9905, 0.875, 0.7793], ["Al", 0.8721, 0.9122, 0.7604], ["O", 0.9523, 0.5824, 0.7879], ["O", 0.4788, 0.1779, 0.9136], ["O", 0.2164, 0.5859, 0.7245], ["Nb", 0.9541, 0.6427, 0.6617], ["O", 0.769, 0.4938, 0.7354], ["O", 0.0458, 0.1831, 0.8916], ["Al", 0.488, 0.9934, 0.6941], ["O", 0.9316, 0.7088, 0.9097], ["O", 0.8449, 0.1435, 0.963], ["Nb", 0.7247, 0.316, 0.7151], ["O", 0.6652, 0.8361, 0.6296], ["O", 0.887, 0.3027, 0.7285], ["O", 0.4398, 0.2867, 0.8311], ["O", 0.1724, 0.8573, 0.9631], ["O", 0.2133, 0.3155, 0.7266], ["Al", 0.822, 0.3019, 0.6532], ["Al", 0.5042, 0.152, 0.648], ["O", 0.2976, 0.0403, 0.8599], ["O", 0.7074, 0.8278, 0.784], ["O", 0.484, 0.536, 0.7462], ["O", 0.0003, 0.0182, 0.6295], ["O", 0.3684, 0.1696, 0.9631], ["O", 0.2615, 0.5538, 0.9162], ["O", 0.5032, 0.5896, 0.823], ["Al", 0.342, 0.994, 0.9423], ["O", 0.3127, 0.6484, 0.9662], ["Al", 0.6415, 0.6447, 0.9442], ["O", 0.1544, 0.8466, 0.6309], ["Al", 0.2007, 0.9923, 0.6574], ["O", 0.8131, 0.6551, 0.6887], ["O", 0.0477, 0.8563, 0.6787], ["Al", 0.5309, 0.3355, 0.9441], ["O", 0.6631, 0.3269, 0.9643], ["O", 0.0181, 0.5122, 0.965], ["O", 0.2852, 0.4673, 0.855], ["O", 0.9634, 0.4804, 0.6318], ["Al", 0.6335, 0.1862, 0.8941], ["Al", 0.1407, 0.4756, 0.9474], ["O", 0.7729, 0.7497, 0.7348], ["O", 0.5051, 0.0124, 0.6281], ["Nb", 0.6308, 0.5626, 0.7128], ["Nb", 0.0388, 0.1867, 0.6534], ["O", 0.4725, 0.9669, 0.9641], ["O", 0.0327, 0.4198, 0.865], ["O", 0.0467, 0.7439, 0.7318], ["O", 0.3817, 0.6545, 0.7787], ["O", 0.5659, 0.3711, 0.703], ["O", 0.5278, 0.6108, 0.6871], ["O", 0.1652, 0.334, 0.6292], ["O", 0.1225, 0.662, 0.6777], ["O", 0.8256, 0.7056, 0.9629], ["Nb", 0.5724, 0.6409, 0.785], ["Nb", 0.4364, 0.7565, 0.9334], ["O", 0.3826, 0.8757, 0.9156], ["O", 0.8509, 0.6636, 0.6294], ["O", 0.5086, 0.4854, 0.9652], ["O", 0.1714, 0.3464, 0.965], ["O", 0.5573, 0.1159, 0.728], ["Al", 0.1805, 0.722, 0.7128], ["O", 0.9523, 0.2595, 0.6754], ["O", 0.2755, 0.0974, 0.7367], ["O", 0.7672, 0.368, 0.8974]]}, "definitions": "The barrier for holes is the channel's valence edge less the insulator's, and that for electrons is the insulator's conduction edge less the channel's. By our own rule, the glass's valence edge passes over one filled level for every 20 anions, which in oxides usually puts it 0.2 to 0.7 eV under the highest, and with nitrogen can put it further. Its conduction edge passes over up to as many empty levels that are spread over fewer than ten atoms.", "run_times": ["r²SCAN and HSE06 on the channel's crystal (8 atoms): 8 s on 16 vCPUs (Intel Xeon).", "melt, quench and vibrations of the glass with PET-MAD, 6 runs (108 atoms): 1,263 to 2,820 s each on 4 vCPUs (AMD EPYC, Intel Xeon).", "r²SCAN relaxation of the glass in the DFT code, 6 runs (108 atoms): 169 to 514 s each on 16 vCPUs (AMD EPYC, Intel Xeon).", "levels of the glass in the DFT code, once with HSE06 and twice with dielectric-dependent PBE0, 6 runs (108 atoms): 266 to 486 s each on 16 vCPUs (AMD EPYC, Intel Xeon).", "melt and quench of the insulator on the channel with PET-MAD, 10 runs (282 atoms): 1,141 to 1,993 s each on 16 vCPUs (AMD EPYC).", "r²SCAN relaxation of the stack in the DFT code, 10 runs (378 atoms): 244 to 596 s each on 16 vCPUs (AMD EPYC, Intel Xeon)."]}